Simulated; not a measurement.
{"formula": "Sc3As2P", "space_group": "P-3m1", "property": "orbital make-up of the electronic states", "method": {"name": "r²SCAN, with Löwdin's projections of the states", "program": "our DFT code", "known_error": "In our tests on 61 crystals, our DFT code and VASP agreed within 0.05 eV on a centre and 1 point on a share nine times in ten, but another choice of orbitals often changes a share by 10 to 60% of itself, and typically moves a centre by 0.1 eV, or by 0.3 for an early metal's d and 0.7 for a metal's p."}, "notes": ["Our DFT code projects the states on free atoms' orbitals, made orthogonal by Löwdin's method, and our own script averages over energy, so counts and shares are approximate.", "A shell's centre is the mean energy of the middle 80% of its filled states, over all its element's atoms, and its marks are the means around their 10% and 90% points. Its count includes its share of the bonds, so a formally empty shell has one too.", "Energies are from the Fermi level, and states are counted down to −17 eV. A shell may have gaps between its marks, so its centre is a mean and needn't be a level. Weight in a distant band can pull a mark far out, and the centre too.", "Densities of states are of both spins, and are converged to about 5%, except beside narrow peaks and in dips. Those at the Fermi level are averaged over about 0.1 eV, so beside a steep edge they take in its tail.", "The rest of the states lies in shells that aren't named, such as most elements' outer s, or in no orbital, as between the atoms. Most metals' empty p shells aren't projected on, so their neighbours' counts and shares take in part of that weight.", "The d shell of Sc is wide enough to take in part of the neighbours' states, so its weight in the filled states and at the Fermi level can be too high."], "values": {"filled_shells": {"Sc 3d": {"electrons_per_atom": 1.8, "centre_eV": null, "lower_mark_eV": null, "upper_mark_eV": -1.2}, "As 4s": {"electrons_per_atom": 1.6, "centre_eV": -10.65, "lower_mark_eV": -11.3, "upper_mark_eV": -9.6}, "As 4p": {"electrons_per_atom": 4.1, "centre_eV": -2.55, "lower_mark_eV": -4.1, "upper_mark_eV": -1.2}, "P 3p": {"electrons_per_atom": 4.1, "centre_eV": -2.74, "lower_mark_eV": -4.2, "upper_mark_eV": -1.5}}, "states_at_the_fermi_level_per_eV_per_atom": 0.11, "mean_states_per_eV_per_atom_in_ranges_from_the_fermi_level": {"−1.5 to 0 eV": 0.29, "−0.3 to 0 eV": 0.1, "0 to 0.3 eV": 0.12, "0 to 1.5 eV": 0.27}, "shares_at_the_fermi_level_percent": {"Sc 3d": 60, "As 4p": 26, "P 3p": 10, "the rest": 4}, "states_at_the_fermi_level_per_eV_per_atom_of_its_element": {"Sc 3d": 0.13, "As 4s": 0.0, "As 4p": 0.085, "P 3p": 0.065}}, "structure": {"cell": {"a": 3.833, "c": 9.395}, "sites": [["Sc", "1a", 0, 0, 0], ["Sc", "2d", "1/3", "2/3", 0.3397], ["As", "2d", "1/3", "2/3", 0.8308], ["P", "1b", 0, 0, 0.5]], "relaxed_in": "r²SCAN", "starting_structure": "a calculated one from the Open Quantum Materials Database"}, "ground_state": {"method": "r²SCAN", "program": "our DFT code", "energy_above_hull_meV_per_atom": 3, "magnetic_order": "none"}, "notes_on_the_results": {"notes": ["Part of Sc 3d lies far down, among the s bands, which pull its lower mark down to −7.5 eV, and can pull its centre too, which comes out at −2.54 eV, so neither is given as a value.", "Within 1.5 eV of the Fermi level the density of states, per eV and atom and averaged over about 0.1 eV, is highest (0.82) at the lower end of that range. Within 1.5 eV of the Fermi level it is lowest (0.100) at −0.25 eV."]}, "run_times": {"this_property": ["Our DFT code, r²SCAN single point with density of states (6 atoms, 484 k-points, 2,800-point k-mesh for the density of states): 8 s on 16 vCPUs (AMD EPYC)."]}}